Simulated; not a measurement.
{"formula": "SrSn3I8", "space_group": "R-3m", "property": "refractive index and optical absorption", "method": {"name": "r²SCAN+rVV10 by independent particles, moved to HSE06's gap, without excitons, local fields, phonons or spin–orbit coupling", "program": "dft", "known_error": "In our tests on 54 crystals with direct gaps over 1.2 eV, it missed the refractive index measured below the gap by 3% on average, while Abbe numbers were about a quarter too high, and absorption near the edge was often only half the measured."}, "notes": ["Local fields would lower the index and the absorption most for light polarised perpendicular to its layers. In our tests on four layered semiconductors, that index less the one within the layers was 0.2 to 0.6 too high, so a large birefringence may be half the real one, and a small one many times too small or of the wrong sign. If p, d or f levels of I form a band edge, spin–orbit coupling mixes them, which can brighten a weak or forbidden transition, though not one that parity forbids, and can shrink the spread between polarisations.", "The onsets share the error of HSE06's gap. In our tests on 31 oxides and halides of Zn, Cd, Ga, In, Ge, Sn or Sb, HSE06's gap was nearly always narrower than the measured one, by 0.55 eV on average.", "Coordinates of k are in the reciprocal axes of the conventional cell.", "The remaining notes are on the crystal's structure and ground state.", "The gap of a halide in r²SCAN+rVV10 is typically 25 to 35% too narrow, by our tests.", "With spin–orbit coupling a gap in r²SCAN+rVV10 is usually too narrow, so it needn't be nearer the real one than the gap without."], "caution": "Some of these results are doubtful; see the notes after them.", "values": {"refractive_index_at_long_wavelengths": 2.41, "electronic_permittivity": 5.79, "refractive_index_at_589_nm": 2.62, "refractive_index_at_589_nm_by_polarisation": {"across c": 2.64, "along c": 2.57}, "birefringence_at_long_wavelengths": 0.054, "birefringence_at_589_nm": 0.071, "abbe_number": null, "onset_of_direct_absorption_at_1_per_μm_eV": 2.87, "onset_above_band_gap_eV": 0.23, "onset_of_direct_absorption_at_10_per_μm_eV": 3.21, "direct_absorption_at_589_nm_per_μm": 0, "efficiency_of_an_ideal_solar_cell_0.5_μm_thick_by_direct_absorption_percent": 5.9}, "structure": {"cell": {"a": 9.108, "c": 21.103}, "sites": [["Sr", "3a", 0, 0, 0], ["Sn", "9e", 0.5, 0, 0], ["I", "6c", 0, 0, 0.2466], ["I", "18h", 0.1631, 0.8369, 0.5795]], "relaxed_in": "r²SCAN+rVV10", "starting_structure": "a guess, made by putting other elements into another crystal's structure, and relaxing or resizing it with learned potentials"}, "ground_state": {"method": "r²SCAN+rVV10", "program": "dft", "energy_above_hull_meV_per_atom": 7, "magnetic_order": "none"}, "notes_on_the_results": {"notes": ["Every transition is moved up by 0.39 eV, which makes the least direct gap 2.74 eV, as in HSE06. The band gap in HSE06 is 2.65 eV, and without phonons nothing is absorbed between the two.", "The transition across r²SCAN+rVV10's least direct gap, at the zone-boundary point k = (0, 0, 1.5), is weak: its Kane energy 2|p|²/m is 0.98 eV, as a mean over polarisations (0.00 across c and 2.9 along c). The first transition at that point whose mean Kane energy is 1 eV or more lies 1.05 eV higher.", "Some polarisation reaches 1 per μm at 2.76 eV, and at 3.11 eV all of them do, a spread of 0.34 eV. By axis, it is first reached at 3.11 eV across c and 2.76 eV along c.", "Up to 10 eV, the mean ε₂, smoothed by 0.1 eV, has peaks of 11 at 4.0 eV, 12 at 5.0 eV and 4.5 at 8.5 eV.", "The mean index rises by 0.1990 from 656 to 486 nm, for an Abbe number of 8.1, which doesn't count, since the crystal absorbs at or near those wavelengths.", "Sunlight (AM1.5G) offers 4.5 mA/cm² above the band gap of 2.65 eV, of which a film 500 nm thick on a mirror, with no reflection at its front, absorbs 2.7 by direct transitions. With only the radiative loss of a perfect absorber with that gap, a film's efficiency would be 5.9%.", "Spin–orbit coupling, which is left out, narrows the least direct gap by 0.16 eV, and may move the onsets by as much."]}, "run_times": {"this_property": ["HSE06 single point with band energies (12 atoms, 3×3×3 k-mesh, bands at 5 k-points): 66 s on 16 vCPUs (Intel Xeon).", "r²SCAN+rVV10 single point with independent-particle optics (12 atoms, 50 k-points, 183 bands, k·p interpolation between the k-points): 1.9 min on 4 vCPUs (Intel Xeon).", "r²SCAN+rVV10 single point with independent-particle optics (12 atoms, 50 k-points, 1 k-point for the optics, 32 empty bands): 51 s on 4 vCPUs (Intel Xeon).", "Together these used 29 vCPU-minutes."]}}